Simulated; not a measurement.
{"formula": "ScInO3", "space_group": "R-3", "property": "point defect", "of": {"defect": "Sn on In's site"}, "method": {"name": "r²SCAN supercell at one k-point, searched from several starting structures in PBEsol, corrected for its size, and set against HSE06's band edges", "program": "VASP 6.6.1, with our DFT code for the band edges and the permittivity, and pydefect 0.10.1 for the correction", "known_error": "Twenty donors' levels were 0.15 eV from measured ones on average, but the seven deeper than 0.1 eV were 0.4 off and the worst 1.4; formation energies were 0.5 eV off for Schottky and Frenkel pairs, nearly all in halides, and a like calculation of neutral oxygen vacancies was 0.8 eV off."}, "notes": ["Charges from +1 to −1 were calculated, in a supercell of 60 atoms whose images lie 9.6 Å apart. There, at one mean-value k-point, away from Γ, VASP relaxed eleven defect structures with PBEsol, and then, with r²SCAN, the best at each charge that the defect held. A relaxation stops, often at its first step in the second functional, once it is predicted to gain under 4 meV more in the first or 8 meV in the second, and that gain is counted. One that runs out of steps may have up to 50 meV left. The size correction (after Kumagai and Oba) uses a static permittivity of 14.4 to 16.0 by axis.", "The remaining notes are on the crystal's structure and ground state.", "The gap in r²SCAN is typically 20 to 30% too narrow, by our tests."], "caution": "Some of these results are doubtful; see the notes after them.", "structure": {"cell": {"a": 5.418, "c": 14.408}, "sites": [["Sc", "6c", 0, 0, 0.1455], ["In", "6c", 0, 0, 0.3579], ["O", "18f", 0.0082, 0.3029, 0.7519]], "relaxed_in": "r²SCAN", "starting_structure": "a calculated one from the Open Quantum Materials Database"}, "values": {"host_band_gap_eV": 4.88, "stable_charges": null, "transition_levels": [{"charges": "+1/0", "above_valence_band_eV": null, "below_conduction_band_eV": null}, {"charges": "0/-1", "above_valence_band_eV": null, "below_conduction_band_eV": null}], "formation_energy_with_fermi_level_at_valence_band_top_eV": {"+1": -3.23, "0": null, "-1": 5.44}, "formation_energy_with_fermi_level_in_mid_gap_eV": -0.8, "growth_for_these_energies": {"favours_the_defect": "most", "chemical_potentials_from_elements_at_0_K_eV": {"Sn": 0.0, "In": -0.42}, "in_equilibrium_with": ["the phases into which the crystal would decompose, in its place", "elemental Sn", "solid In₂O₃ from the Materials Project", "solid SnO₂ from the Materials Project"]}, "unpaired_electrons": {"+1": 0, "0": 1, "-1": 0}}, "ground_state": {"method": "r²SCAN", "program": "our DFT code", "energy_above_hull_meV_per_atom": 37, "magnetic_order": "none"}, "notes_on_the_results": {"notes": ["Aligned by the mean electrostatic potential, HSE06's valence-band top lies 0.70 eV below r²SCAN's, and its conduction-band bottom 0.27 eV above r²SCAN's, whose gap is 3.91 eV with the supercell's settings. Unless it is said below, a deep level stays put while those edges move, so its depth changes by that edge's shift.", "At a charge of +1, it has 6 O at 2.05 to 2.15 Å, where In had 6 O at 2.13 to 2.26 Å. At a charge of −1, it has 6 O at 2.31 to 2.48 Å, where In had 6 O at 2.13 to 2.26 Å. At a charge of 0 the defect has the localised electron. 37% of its orbital is on one Sn, with 32% in all on three O nearby. The Sn's 6 bonds to O, of 2.05 to 2.15 Å, lengthen by 0.13 Å.", "These energies put the crystal 37 meV per atom above its competing phases of other formulas, so it is taken as level with them, which narrows the chemical potentials' range or fixes them.", "The following capture's numbers are only for information, and aren't settled, since the energy of one of its two charges isn't. At a charge of 0 the defect can capture a hole from the valence-band top, which frees 4.24 eV. The atoms then move, by 2.0 amu^½ Å in mass-weighted distance, and give 1.39 eV to phonons, so the emission peaks at 2.86 eV. Of that relaxation, 0.36 eV is the correction for the cell's size, mostly for the ions' polarisation beyond it. The motion and its forces are only those within the cell. By the forces that set off that motion, the phonons' mean energy is 60 meV, and so the Huang–Rhys factor is 23. That makes the band 0.68 eV wide at half its height in the cold, and 0.75 eV at 300 K. The two states' parabolas cross 1.5 eV up, which is the classical barrier to capture without light. Any error in HSE06's gap passes into these energies.", "At a charge of 0 the electron is loosely trapped. In our tests such ones came out up to 1.1 eV deeper than in HSE06, so that charge's energy and levels aren't settled.", "These numbers aren't settled, and are only for information. The charges that came out stable are +1, 0 and −1. With the Fermi level at the valence-band top, the formation energy came out at 1.01 eV at a charge of 0. A localised carrier's energy is from an orbital of the distorted cell without it, and moves with its band edge from r²SCAN to HSE06. Counted from the valence-band top, the runs put the level (+1/0) at 4.24 eV and the level (0/−1) at 4.43 eV.", "O₂ is taken as no richer than at 1000 K and 1 bar, and all else is at 0 K. With the Fermi level less than 3.23 eV above the valence-band top its energy is below zero, so it would form until it had pushed the Fermi level back.", "Only the nearest neighbours are listed, so longer bonds may be left out. HSE06 often makes so wide a gap too narrow, by a few tenths of an eV or, in the widest, by over 2 eV, so levels may lie further from one edge or both than is given, and one just inside the true gap may be missed. The edges' error also passes into the formation energies of charged states, and of those with a shallow or localised carrier."]}, "run_times": {"this_property": ["Our DFT code, r²SCAN single point (10 atoms, 98 k-points): 6 s on 4 vCPUs (Intel Xeon 6975P-C).", "Our DFT code, HSE06 single point with band energies (10 atoms, 50 k-points, bands at 2 k-points): 25 s on 16 vCPUs (AMD EPYC).", "Our DFT code, r²SCAN single point with band energies (10 atoms, 196 k-points, bands at 4 k-points): 4 s on 4 vCPUs (AMD EPYC 9R45).", "Our DFT code, r²SCAN DFPT Γ-point phonons, permittivity and Born charges with their ground state (10 atoms, 98 k-points, further k-points of its own for the field's response): 34 s on 4 vCPUs (Intel Xeon Platinum 8488C).", "pydefect, finite-size charge corrections, 16 runs: 2 to 3 s each on 4 vCPUs (AMD EPYC), summing to 37 s.", "Its runs, timed or not, include those on the perfect crystal, and any on an element, but not those behind its hull of competing phases."]}}